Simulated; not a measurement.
{"formula": "Eu3InO6", "space_group": "Cmc2_1", "property": "relaxed structure and formation energy", "method": {"name": "r²SCAN", "program": "dft", "known_error": "On oxides and halides in our tests, it missed measured formation enthalpies by 0.07 eV per atom and volumes by 1% on average. Its competing phases and elements may have used any of our builds. Put on one zero, their energies agreed within 0.13 meV per atom in nine of ten, but about one magnetic run in fifty ended in another state."}, "notes": ["The hull is built from a list of measured and predicted phases of these elements, in the same method. Most of those were relaxed by a learned potential and then loosely by DFT, which in a few left the potential's cell as it was.", "A label such as Eu1 counts that element's sites, in the structure's order.", "r²SCAN puts Eu's filled 4f levels too high, which narrows the gap of a compound of divalent Eu or closes it, and its volume can be 5% too small. It also binds trivalent Eu too weakly, by about 0.6 eV for each Eu atom beyond its usual error, in our test against measurement.", "Beside the open 4f shell of trivalent Ce, Eu or Yb, the gap in r²SCAN usually opens at the 4f levels, and was 4 to 8 times too narrow in our tests on five oxides.", "r²SCAN can choose the wrong magnetic order, or give one to a crystal that really has none."], "caution": "Some of these results are doubtful; see the notes after them.", "values": {"formation_energy_eV_per_atom": -2.769, "energy_above_hull_meV_per_atom": 51, "cohesive_energy_eV_per_atom": 5.37, "band_gap_eV": 0.33, "gap_is_direct": true, "least_direct_gap_eV": 0.33, "density_g_per_cm3": 7.56, "volume_Å3_per_atom": 14.64, "magnetic_order": "ferromagnetic", "kind_of_order_is_decided_in_this_method": true, "net_moment_μB_per_formula_unit": 18.0, "dimensions_of_bonding": 3, "is_polar": true, "nearest_neighbours_Å": {"In–O": 2.02, "Eu–O": 2.27}, "neighbours": {"Eu1": "7 O at 2.34 to 2.46 Å", "Eu2": "7 O at 2.27 to 2.64 Å", "In": "5 O (4 at 2.02 to 2.09 and 1 at 2.95 Å)", "O1 and O3": "1 In at 2.02 to 2.09 Å and 3 Eu at 2.33 to 2.46 Å", "O2": "2 In at 2.08 and 2.95 Å and 4 Eu (2 at 2.56 and 2 at 2.64 Å)", "O4": "4 Eu at 2.27 to 2.37 Å"}, "shortest_distances_of_other_pairs_Å": {"Eu–In": 3.35, "Eu–Eu": 3.55}, "lowest_mixture_of_other_formulas": [{"formula": "Eu2O3", "space_group": "Ia-3", "share_of_atoms": 0.5, "formation_energy_eV_per_atom": -3.137}, {"formula": "EuInO3", "space_group": "P6_3cm", "share_of_atoms": 0.5, "formation_energy_eV_per_atom": -2.504, "structure_is_from": "the Materials Project"}], "energy_above_that_mixture_meV_per_atom": 51}, "structure": {"cell": {"a": 9.067, "b": 11.415, "c": 5.658}, "sites": [["Eu", "4a", 0, 0.1032, 0], ["Eu", "8b", 0.196, 0.393, 0.0467], ["In", "4a", 0, 0.3183, 0.5688], ["O", "4a", 0, 0.2814, 0.22], ["O", "4a", 0, 0.473, 0.7625], ["O", "8b", 0.1612, 0.2346, 0.7711], ["O", "8b", 0.1603, 0.0172, 0.2738]], "relaxed_in": "r²SCAN", "before_relaxation": {"source": "a guess, made by putting other elements into a known structure and scaling its cell", "space_group": "Cmc2_1", "cell": {"a": 9.211, "b": 11.572, "c": 5.606}, "sites": [["Eu", "4a", 0, 0.1041, 0], ["Eu", "8b", 0.1931, 0.3944, 0.0431], ["In", "4a", 0, 0.3074, 0.5762], ["O", "4a", 0, 0.2862, 0.2542], ["O", "4a", 0, 0.45, 0.7092], ["O", "8b", 0.1585, 0.24, 0.7622], ["O", "8b", 0.1628, 0.0139, 0.2842]]}}, "notes_on_the_results": {"notes": ["DFT reaches this structure both by itself and after a learned potential has taken the relaxation's first steps. No distortion of lower symmetry was looked for, except any that an order of spins or orbitals brings, so the crystal may be unstable against one.", "Through its 7 O, Eu1 shares edges with 8 Eu and 1 In, and corners with 2 Eu and 1 In. Through its 7 O, Eu2 shares a face with 1 Eu, edges with 5 Eu and 3 In, and corners with 5 Eu and 1 In. Through its 5 O, In shares edges with 7 Eu, and corners with 3 Eu and 2 In (In–O–In 176°).", "The formation energy is relative to distorted bcc Eu (antiferromagnetic in r²SCAN), tetragonal In and O₂ molecules.", "Another structure of this formula, one built by analogy in space group R-3, lies 16 meV per atom below the crystal. That structure has a formation energy of −2.786 eV per atom and 15.3 Å³ per atom, and is listed with 20 atoms in its primitive cell. On its own mesh of k-points, that structure's gap is 0.3 eV in r²SCAN (a full calculation may find another magnetic order, and a gap that differs by about 1 eV).", "The relaxed crystal is itself among the listed phases, one built by analogy.", "Its Eu has a moment of about 6 μB, which marks it as trivalent, or nearly so. The real trivalent ion has no moment in its ground state, since its orbital moment, which is left out here, cancels its spin. r²SCAN also puts its one empty majority-spin 4f level at or just above the Fermi level, which closes any real gap or makes it far too narrow.", "The band gap is direct, at the zone-boundary point k = (0, 1, 0). Both edges of the gap belong to the majority spin. The conduction bands are as low at a point near k = (0.67, 0, 0), to within 0.01 eV. Here k is in the reciprocal axes of the conventional cell."]}, "run_times": {"relaxation_and_ground_state": ["The learned potential PET-OMat, first guess at the structure, which DFT may not use (20 atoms): 13 s on 4 vCPUs (AMD EPYC).", "r²SCAN single point, 5 runs (20 atoms, spin-polarised): from 39 s (48 k-points, light settings) to 52 s (64 k-points, light settings) on 4 vCPUs (Intel Xeon), summing to 3.5 min.", "r²SCAN single point, 20 runs (spin-polarised): from 9 s (40 atoms, 24 k-points, light settings) to 59 s (40 atoms, 64 k-points) on 16 vCPUs, summing to 6.7 min.", "r²SCAN relaxation, 2 runs (20 atoms, spin-polarised, 6 steps): 33 s (75 k-points) and 80 s (36 k-points) on 16 vCPUs (Intel Xeon).", "r²SCAN single point with band energies, 2 runs (20 atoms, 128 k-points, spin-polarised): 17 s (bands at 18 k-points) and 53 s (bands at 92 k-points) on 16 vCPUs.", "Together these used 2.9 vCPU-hours."]}}